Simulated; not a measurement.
{"formula": "Cs2Tl3AgF12", "space_group": "R-3m", "property": "Bader charges", "method": {"name": "r²SCAN, with Bader's analysis of the density", "program": "our DFT code", "known_error": "In our tests on over 100 crystals, our DFT code's and VASP's mean charges of an element differed by 0.01 e in the median, and by about 0.3 e at most, in perchlorates, where our DFT code's match a calculation with all the electrons."}, "notes": ["A Bader charge is not an oxidation state: in a salt it's usually smaller, and in an alloy it also counts how the atoms share the space.", "Our own script averages the atoms' charges, and gives any maximum of the density on a bond between two like atoms of a non-metal or metalloid to those atoms.", "The values leave out spin–orbit coupling.", "The remaining notes are on the crystal's structure and ground state.", "r²SCAN puts Cu's and Ag's filled d levels too high, so such a compound's gap is typically 1 to 2 eV too narrow, and can close.", "With spin–orbit coupling a gap in r²SCAN is usually too narrow, so it needn't be nearer the real one than the gap without."], "structure": {"cell": {"a": 8.298, "c": 18.138}, "sites": [["Cs", "6c", 0, 0, 0.3808], ["Tl", "9d", 0.5, 0, 0.5], ["Ag", "3a", 0, 0, 0], ["F", "18h", 0.1354, 0.8646, 0.1743], ["F", "18h", 0.1589, 0.8411, 0.948]], "relaxed_in": "r²SCAN", "starting_structure": "a calculated one from the Alexandria database"}, "values": {"mean_charges_e": {"Cs": 0.95, "Tl": 1.93, "Ag": 0.81, "F": -0.71}, "mean_basin_volumes_Å3": {"Cs": 41.3, "Tl": 15.3, "Ag": 20.9, "F": 17.1}}, "ground_state": {"method": "r²SCAN", "program": "our DFT code", "energy_above_hull_meV_per_atom": 46, "magnetic_order": "none"}, "run_times": {"this_property": ["Our DFT code, r²SCAN single point with Bader charges (18 atoms, 5×5×5 k-mesh): 32 s on 4 vCPUs (Intel Xeon)."]}}